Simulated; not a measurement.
{"formula": "LaYCo2Si4", "space_group": "Amm2", "property": "relaxed structure and formation energy", "method": {"name": "r²SCAN", "program": "dft", "known_error": "On magnetic metals in our tests, it missed measured formation enthalpies by 0.08 eV per atom and volumes by 2% on average. Its competing phases and elements may have used any of our builds. Put on one zero, their energies agreed within 0.13 meV per atom in nine of ten, but about one magnetic run in fifty ended in another state."}, "notes": ["A learned potential took the relaxation's first steps, and DFT finished it. No distortion of lower symmetry was looked for, except any that an order of spins or orbitals brings, so the crystal may be unstable against one.", "The hull is built from a list of measured and predicted phases of these elements, in the same method. Most of those were relaxed by a learned potential and then loosely by DFT, which in a few left the potential's cell as it was.", "In our tests the cohesive energies of 22 transition metals missed by 0.4 eV per atom on average, and a compound carries its elements' errors in proportion.", "The states at the Fermi level are averaged over about 0.1 eV.", "A label such as Co1 counts that element's sites, in the structure's order.", "Our list of phases has no other structure of this formula, so none was compared.", "r²SCAN puts the magnetic metals Cr, Fe and Co too low in energy beside many of their compounds, so one that has been made can seem unstable, most of all where that element is among its competing phases. In our tests, the formation energies of CoSb, Co₂P, Zr₂Co, HfCo₂, FeGe, FeSi and Cr₃Si lay about 0.1 to 0.2 eV per atom above measured ones, but those of Pt's alloys with Cr or Fe (CrPt₃, FePt, FePt₃ and Fe₃Pt) lay about as far below."], "caution": "Some of these results are doubtful; see the notes after them.", "structure": {"cell": {"a": 4.024, "b": 4.126, "c": 16.39}, "sites": [["La", "2a", 0, 0, 0], ["Y", "2b", 0.5, 0, 0.2169], ["Co", "2a", 0, 0, 0.7878], ["Co", "2b", 0.5, 0, 0.4271], ["Si", "2a", 0, 0, 0.3545], ["Si", "2a", 0, 0, 0.6537], ["Si", "2b", 0.5, 0, 0.5681], ["Si", "2b", 0.5, 0, 0.8543]], "relaxed_in": "r²SCAN", "before_relaxation": {"source": "a calculated one from the Open Quantum Materials Database", "space_group": "Amm2", "cell": {"a": 4.026, "b": 4.121, "c": 16.397}, "sites": [["La", "2a", 0, 0, 0], ["Y", "2b", 0.5, 0, 0.2157], ["Co", "2a", 0, 0, 0.7868], ["Co", "2b", 0.5, 0, 0.4262], ["Si", "2a", 0, 0, 0.3543], ["Si", "2a", 0, 0, 0.6521], ["Si", "2b", 0.5, 0, 0.5664], ["Si", "2b", 0.5, 0, 0.8547]]}}, "values": {"formation_energy_eV_per_atom": -0.708, "energy_above_hull_meV_per_atom": 32, "cohesive_energy_eV_per_atom": 5.23, "band_gap_eV": 0.0, "states_at_fermi_level_per_eV_per_atom": 0.45, "unenhanced_sommerfeld_coefficient_mJ_per_K2_per_mol_of_atoms": 1.07, "density_g_per_cm3": 5.59, "volume_Å3_per_atom": 17.01, "magnetic_order": "antiferromagnetic", "kind_of_order_is_decided_in_this_method": false, "net_moment_μB_per_formula_unit": 0.0, "dimensions_of_bonding": 3, "is_polar": true, "nearest_neighbours_Å": {"Co–Si": 2.2, "Y–Si": 3.02, "La–Si": 3.09}, "neighbours": {"La": "10 Si at 3.09 to 3.26 Å and 4 Co at 3.12 Å", "Y": "10 Si at 3.02 to 3.19 Å and 4 Co at 3.11 Å", "Co1": "5 Si (1 at 2.20, 2 at 2.29 and 2 at 2.33 Å) and 4 Y at 3.11 Å", "Co2": "5 Si (1 at 2.31, 2 at 2.34 and 2 at 2.38 Å) and 4 La at 3.12 Å", "Si1 and Si4": "4 Co at 2.29 to 2.38 Å, 4 Si at 2.88 Å, 2 Y at 3.02 to 3.05 Å and 2 La at 3.12 to 3.15 Å", "Si2": "1 Co at 2.20 Å, 2 Si at 2.45 Å, 4 Y at 3.06 Å and 2 La at 3.26 Å", "Si3": "1 Co at 2.31 Å, 2 Si at 2.45 Å, 4 La at 3.09 Å and 2 Y at 3.19 Å"}, "shortest_distances_of_other_pairs_Å": {"Co–Co": 3.68}, "lowest_mixture_of_other_formulas": [{"formula": "YCo2Si2", "space_group": "I4/mmm", "share_of_atoms": 0.562, "formation_energy_eV_per_atom": -0.76, "structure_is_from": "the Materials Project"}, {"formula": "La6Si11", "space_group": "P2_1/c", "share_of_atoms": 0.354, "formation_energy_eV_per_atom": -0.733, "structure_is_by_analogy": true}, {"formula": "YCo3Si6", "space_group": "P-3m1", "share_of_atoms": 0.042, "formation_energy_eV_per_atom": -0.557, "structure_is_from": "our own calculations"}, {"formula": "Y2Co3Si5", "space_group": "C2/c", "share_of_atoms": 0.042, "formation_energy_eV_per_atom": -0.712, "structure_is_from": "the Materials Project"}], "energy_above_that_mixture_meV_per_atom": 32}, "notes_on_the_results": {"notes": ["The formation energy is relative to double hcp La, hcp Y (ferromagnetic in r²SCAN, unlike the real metal; the moments lower that metal by about 40 meV per Y atom), ferromagnetic fcc Co (lower in r²SCAN than its usual form) and diamond Si.", "The magnetic order is undecided, since the lowest states are too close to rank with confidence. DFT often gives a metal weak moments that the real one lacks, so this one's may not be real."]}, "run_times": {"relaxation_and_ground_state": ["The learned potential PET-OMat, first guess at the structure, which DFT may not use (8 atoms): 11 s on 4 vCPUs (AMD EPYC).", "r²SCAN single point, 8 runs (8 atoms): from 11 s (64 k-points, spin-polarised) to 45 s (768 k-points) on 4 vCPUs (AMD EPYC), summing to 3.2 min.", "r²SCAN single point, 5 runs (16 atoms, spin-polarised): from 19 s (140 k-points, light settings) to 77 s (384 k-points) on 16 vCPUs (AMD EPYC), summing to 2.9 min.", "r²SCAN relaxation, 3 runs: from 8 s (8 atoms, 270 k-points, 5 steps) to 1.7 min (16 atoms, 384 k-points, spin-polarised, 4 steps) on 16 vCPUs (AMD EPYC), summing to 2.0 min.", "r²SCAN single point with band energies (16 atoms, 384 k-points, bands at 222 k-points, spin-polarised): 2.9 min on 16 vCPUs (AMD EPYC).", "Together these used 2.3 vCPU-hours."]}}